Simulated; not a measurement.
{"formula": "Li2InIO6", "space_group": "R3", "property": "refractive index and optical absorption", "method": {"name": "r²SCAN by independent particles, moved to HSE06's gap, without excitons, local fields, phonons or spin–orbit coupling", "program": "dft", "known_error": "In our tests on 54 crystals with direct gaps over 1.2 eV, it missed the refractive index measured below the gap by 3% on average, while Abbe numbers were about a quarter too high, and absorption near the edge was often only half the measured."}, "notes": ["If p, d or f levels of I form a band edge, spin–orbit coupling mixes them, which can brighten a weak or forbidden transition, though not one that parity forbids.", "The onsets share the error of HSE06's gap. In our tests on 31 oxides and halides of Zn, Cd, Ga, In, Ge, Sn or Sb, HSE06's gap was nearly always narrower than the measured one, by 0.55 eV on average.", "The remaining notes are on the crystal's structure and ground state.", "The gap of an oxide of Zn, Cd, In or tetravalent Sn in r²SCAN is often half the real one."], "structure": {"cell": {"a": 5.157, "c": 13.816}, "sites": [["Li", "3a", 0, 0, 0], ["Li", "3a", 0, 0, 0.4884], ["In", "3a", 0, 0, 0.2113], ["I", "3a", 0, 0, 0.7033], ["O", "9b", 0, 0.7103, 0.6197], ["O", "9b", 0.0145, 0.3722, 0.4425]], "relaxed_in": "r²SCAN", "starting_structure": "a calculated one from the Alexandria database"}, "values": {"refractive_index_at_long_wavelengths": 1.91, "electronic_permittivity": 3.66, "refractive_index_at_589_nm": 1.95, "refractive_index_at_589_nm_by_polarisation": {"across c": 1.95, "along c": 1.96}, "birefringence_at_long_wavelengths": 0.005, "birefringence_at_589_nm": 0.009, "abbe_number": 30, "onset_of_direct_absorption_at_1_per_μm_eV": 3.97, "onset_above_band_gap_eV": 0.51, "onset_of_direct_absorption_at_10_per_μm_eV": 4.69, "direct_absorption_at_589_nm_per_μm": 0, "efficiency_of_an_ideal_solar_cell_0.5_μm_thick_by_direct_absorption_percent": 0.3}, "ground_state": {"method": "r²SCAN", "program": "dft", "energy_above_hull_meV_per_atom": 0, "magnetic_order": "none"}, "notes_on_the_results": {"notes": ["Every transition is moved up by 1.07 eV, which makes the least direct gap 3.62 eV, as in HSE06. The band gap in HSE06 is 3.46 eV, and without phonons nothing is absorbed between the two.", "The transition across r²SCAN's least direct gap, at Γ, is weak: its Kane energy 2|p|²/m is 0.01 eV, as a mean over polarisations (0.02 across c and 0.00 along c). That is summed over the 2 transitions within about 0.03 eV of the lowest. The first transition at that point whose mean Kane energy is 1 eV or more lies 0.40 eV higher.", "Direct absorption that is under 1 per μm, but can still matter in a thick piece, begins at the least direct gap of 3.62 eV.", "The polarisations' onsets lie close together: their spread, from where one reaches 1 per μm to where all do, is 0.03 eV.", "Up to 11 eV, the mean ε₂, smoothed by 0.1 eV, has peaks of 2.4 at 5.4 eV, 1.9 at 7.5 eV and 5.9 at 10.6 eV."]}, "run_times": {"this_property": ["HSE06 single point with band energies (10 atoms, 98 k-points, bands at 4 k-points): 24 s on 16 vCPUs (Intel Xeon).", "r²SCAN single point with independent-particle optics (10 atoms, 196 k-points, 62 bands, k·p interpolation between the k-points): 22 s on 4 vCPUs (AMD EPYC).", "r²SCAN single point with independent-particle optics (10 atoms, 196 k-points, 1 k-point for the optics, 16 empty bands): 10 s on 4 vCPUs (AMD EPYC).", "Together these used 8.5 vCPU-minutes."]}}